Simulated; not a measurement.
{"formula": "KSmTe2", "space_group": "R-3m", "property": "Seebeck coefficient against doping and temperature", "of": {"carriers": "holes"}, "method": {"name": "Boltzmann equation at a constant relaxation time, on r²SCAN's bands with spin–orbit coupling and without rVV10", "program": "VASP 6.6.1 and BoltzTraP2 26.3.1", "known_error": "In our only tests with gaps over 1 eV in r²SCAN, on three oxides and TiCoSb, whose gaps reach 2.2 eV, it fell short of all 14 measured coefficients, typically by a third. Our checks add no k-points between the lines that a note describes, so a value can occasionally be off by several times what they show, above all where many bands cross near an edge, as in a supercell."}, "notes": ["The bands are VASP's, with its own PAW files, since our DFT code can't give spin–orbit coupling with the PAW files that we made to hold 4f in the core. So their gap without the coupling can differ from the ground state's.", "Each mass is that of one parabolic band with as many holes and the same conductivity or Seebeck coefficient.", "The values without an axis are for grains of all orientations side by side.", "While one sign of carrier conducts, the coefficient depends on how the relaxation time changes with energy, and not on its length. The second set of values has scattering in proportion to the density of states, which in doped crystals missed measurements by more, nearly always falling short, and sometimes had the wrong sign.", "The highest power factor is sought among the dopings of 10¹⁷ to 10²¹ per cm³ that give the coefficient the carriers' own sign, and leave the Fermi level within 0.5 eV of the gap.", "Doping only moves the Fermi level in the static crystal's bands, which is crude at 10²¹ per cm³. Phonon drag and polarons are left out, and whether the crystal can be so doped or so heated isn't calculated.", "The remaining notes are on the crystal's structure and ground state.", "Sm is calculated as trivalent, with its 4f electrons held in the core, so their moment and levels are left out. Its PAW file is pslibrary's, regenerated with an added f projector that was set by agreement with VASP.", "Sm's empty 4f level may really lie below the conduction band, and narrow the gap.", "The gap in r²SCAN+rVV10 is typically 20 to 30% too narrow, by our tests.", "With spin–orbit coupling a gap in r²SCAN+rVV10 is usually too narrow, so it needn't be nearer the real one than the gap without.", "The ground state's values with spin–orbit coupling are our DFT code's without it, plus the changes that VASP finds in r²SCAN, since our DFT code can't add it with our PAW files that hold 4f electrons in the core."], "caution": "The crystal's structure or ground state is in some doubt; see the notes after the results.", "structure": {"cell": {"a": 4.53, "c": 24.323}, "sites": [["K", "3a", 0, 0, 0], ["Sm", "3b", 0, 0, 0.5], ["Te", "6c", 0, 0, 0.2386]], "relaxed_in": "r²SCAN+rVV10", "starting_structure": "a calculated one from the Materials Project"}, "values": {"net_doping_per_cm3": [1e+18, 1e+19, 1e+20, 1e+21], "seebeck_coefficient_microvolt_per_K": {"300 K": [394, 206, 75, 26], "600 K": [500, 306, 140, 51], "900 K": [566, 374, 194, 77]}, "seebeck_coefficient_with_scattering_by_density_of_states_microvolt_per_K": {"300 K": [334, 148, 22, 0], "600 K": [425, 231, 66, 2], "900 K": [485, 289, 110, 8]}, "seebeck_coefficient_by_axis_microvolt_per_K": {"a": {"300 K": [394, 206, 76, 23], "600 K": [500, 306, 139, 48], "900 K": [565, 371, 191, 74]}, "c": {"300 K": [385, 196, 60, 40], "600 K": [500, 307, 161, 73], "900 K": [589, 404, 236, 95]}}, "conductivity_over_relaxation_time_1e18_per_ohm_m_s": {"300 K": [0.074, 0.71, 5.4, 27], "600 K": [0.059, 0.57, 4.8, 26], "900 K": [0.047, 0.47, 4.1, 25]}, "conductivity_over_relaxation_time_by_axis_1e18_per_ohm_m_s": {"a": {"300 K": [0.1, 0.99, 7.7, 36], "600 K": [0.082, 0.81, 6.8, 35], "900 K": [0.066, 0.65, 5.8, 33]}, "c": {"300 K": [0.015, 0.14, 0.9, 10], "600 K": [0.011, 0.11, 0.86, 9.7], "900 K": [0.0096, 0.094, 0.87, 8.9]}}, "undoped_seebeck_coefficient_microvolt_per_K": {"600 K": -14, "900 K": -87}, "undoped_seebeck_coefficient_with_scattering_by_density_of_states_microvolt_per_K": {"600 K": 671, "900 K": 385}, "undoped_seebeck_coefficient_by_axis_microvolt_per_K": {"a": {"600 K": 88, "900 K": -26}, "c": {"600 K": -684, "900 K": -488}}, "undoped_conductivity_over_relaxation_time_1e18_per_ohm_m_s": {"600 K": 4.2e-05, "900 K": 0.0041}, "undoped_conductivity_over_relaxation_time_by_axis_1e18_per_ohm_m_s": {"a": {"600 K": 5.5e-05, "900 K": 0.0053}, "c": {"600 K": 1.7e-05, "900 K": 0.0016}}, "undoped_carriers_of_each_sign_per_cm3": {"600 K": 370000000000000.0, "900 K": 4.2e+16}, "fermi_level_below_the_valence_band_top_eV": {"300 K": [-0.05, 0.02, 0.14, 0.42], "600 K": [-0.17, -0.05, 0.11, 0.4], "900 K": [-0.32, -0.14, 0.06, 0.38]}, "conductivity_mass_in_electron_masses": {"300 K": [0.38, 0.4, 0.52, 1.0], "600 K": [0.48, 0.49, 0.59, 1.1], "900 K": [0.6, 0.6, 0.68, 1.1]}, "seebeck_mass_in_electron_masses": {"300 K": [0.46, 0.47, 0.56, 0.85], "600 K": [0.53, 0.53, 0.6, 0.87], "900 K": [0.6, 0.61, 0.65, 0.88]}, "highest_power_factor_over_relaxation_time_1e10_W_per_m_K2_s": {"300 K": 3.4, "600 K": 9.4, "900 K": 17}, "doping_at_that_power_factor_per_cm3": {"300 K": 3e+19, "600 K": 1e+20, "900 K": 3e+20}, "seebeck_coefficient_at_that_power_factor_microvolt_per_K": {"300 K": 135, "600 K": 134, "900 K": 135}, "gap_of_these_bands_eV": 1.23}, "ground_state": {"method": "r²SCAN+rVV10", "program": "our DFT code", "energy_above_hull_meV_per_atom": 0, "magnetic_order_without_4f_moments": "none"}, "notes_on_the_results": {"notes": ["The bands have a gap of 1.23 eV, against a gap of 1.53 eV without spin–orbit coupling. The 4f electrons of Sm are held in the core. That leaves out their moments, which would scatter the carriers, and their levels, which may lie in the gap and trap them.", "Within 0.3 eV of their top, the valence bands have maxima at Γ (one valley) and at Γ (one valley, 0.23 eV lower).", "The sums count the calculated bands' states within 1.2 eV of the band edges, with BoltzTraP2's limit on the Fermi function's argument (fd._FD_XMAX) set to 60. For the second set, our script finds the mean squared velocity at each energy in bins of 0.005 meV, on up to eight randomly shifted k-meshes.", "BoltzTraP2 interpolated the bands from 401 k-points that symmetry leaves distinct, and misses further points near the edges by about 1 meV. The crystal's lattice planes lie up to 8.1 Å apart, so each k-point near a band edge was put on a line of 16 across the zone, at right angles to those planes. As a check, the sums were repeated with lines of half as many, and with a Fourier series that is smoother from one line to the next, each time with other random shifts. That changes the given tables of Seebeck coefficients and conductivities by 1% or less, with a coefficient's size taken as at least 86 μV/K and at most 500.", "The undoped values hang on the gap, and the coefficient above all on the assumption that electrons and holes have the same relaxation time. At 600 and 900 K the two sets disagree even in its sign, so the bands alone don't settle it. At 600 and 900 K they hold only for a perfect crystal, since a real one's defects can outnumber so few carriers. At 300 K so few carriers cross the gap that they aren't given.", "The remaining notes are on the crystal's structure and ground state.", "The ground state's band edges weren't searched for again with spin–orbit coupling, so its gap with that may be too wide."]}, "run_times": {"this_property": ["VASP, r²SCAN single point, 2 runs (4 atoms): 27 s (32 k-points, light settings) and 68 s (196 k-points) on 4 vCPUs (AMD EPYC).", "VASP, r²SCAN single point with band energies (4 atoms, 64 k-points, bands at 63 k-points): 75 s on 4 vCPUs (AMD EPYC).", "VASP, r²SCAN+SOC single point with band energies, 4 runs (4 atoms, 64 k-points): from 2.8 min (bands at 35 k-points) to 9.2 min (bands at 214 k-points) on 16 vCPUs, summing to 22 min.", "BoltzTraP2, band interpolation and Boltzmann transport, 3 runs (4 atoms, 6 bands): from 12 s (301 irreducible k-points) to 15 s (401 irreducible k-points) on 4 vCPUs (AMD EPYC), summing to 40 s.", "BoltzTraP2, band interpolation and search for valleys (4 atoms, 6 bands, 193 irreducible k-points): 3 s on 4 vCPUs (AMD EPYC).", "Together these used 6.2 vCPU-hours."]}}